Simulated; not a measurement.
{"formula": "FePdTeO6", "space_group": "C2", "property": "Bader charges", "method": {"name": "r²SCAN+U (U = 2.5 eV on Fe), with Bader's analysis of the density", "program": "our DFT code", "known_error": "In our tests on over 100 crystals, our DFT code's and VASP's mean charges of an element differed by 0.01 e in the median, and by about 0.3 e at most, in perchlorates, where our DFT code's match a calculation with all the electrons."}, "notes": ["A Bader charge is not an oxidation state: in a salt it's usually smaller, and in an alloy it also counts how the atoms share the space.", "Our own script averages the atoms' charges, and gives any maximum of the density on a bond between two like atoms of a non-metal or metalloid to those atoms.", "The values leave out spin–orbit coupling.", "The remaining notes are on the crystal's structure and ground state.", "The crystal's structure is within 0.1 Å of space group P312.", "In our tests on oxides, the gap in r²SCAN with a U missed measured ones by 0.5 eV on average, and was about as often too wide as too narrow.", "r²SCAN+U can choose the wrong magnetic order, or give one to a crystal that really has none.", "With a U, an order of the d orbitals can distort a crystal far more than it really does."], "caution": "The crystal's structure or ground state is in some doubt; see the notes after the results.", "structure": {"cell": {"a": 5.106, "b": 8.809, "c": 4.541, "beta": 90.26}, "sites": [["Fe", "2a", 0, 0, 0], ["Pd", "2b", 0, 0.6677, 0.5], ["Te", "2b", 0, 0.3338, 0.5], ["O", "4c", 0.1503, 0.4964, 0.734], ["O", "4c", 0.1703, 0.1779, 0.7333], ["O", "4c", 0.1839, 0.828, 0.7347]], "relaxed_in": "r²SCAN+U (U = 2.5 eV on Fe)", "starting_structure": "a calculated one, made by putting other elements into a structure from the Materials Project or the Crystallography Open Database and relaxing it with the learned potential PET-OMat"}, "values": {"mean_charges_e": {"Fe": 1.62, "Pd": 1.51, "Te": 3.37, "O": -1.08}, "mean_basin_volumes_Å3": {"Fe": 9.7, "Pd": 10.8, "Te": 8.6, "O": 12.2}}, "ground_state": {"method": "r²SCAN+U", "program": "our DFT code", "energy_above_hull_meV_per_atom": 66, "magnetic_order": "antiferromagnetic"}, "notes_on_the_results": {"notes": ["The remaining notes are on the crystal's structure and ground state.", "The crystal's relaxation began in space group P312 with 9 atoms in the primitive cell, and didn't keep that symmetry."]}, "run_times": {"this_property": ["Our DFT code, r²SCAN+U single point with Bader charges (36 atoms, 128 k-points, spin-polarised): 7.1 min on 16 vCPUs (Intel Xeon)."]}}